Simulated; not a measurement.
{"formula": "KCdPuCl6", "space_group": "P-31c", "property": "electric field gradients and quadrupole couplings", "method": {"name": "r²SCAN+U (U = 1 eV on Pu)", "program": "dft", "known_error": "In our tests on 74 crystals, none a known magnet or with a U, 83 quadrupole couplings lay typically 10% from the measured ones, but small ones can be far off, and in four salts with nearly degenerate d orbitals Fe's Mössbauer splittings were mostly 1.6 to 3 times too large."}, "notes": ["The gradients are for atoms at rest. Vzz is the tensor's principal value of largest size. A coupling is the size of eQVzz/h, for the isotope's tabulated quadrupole moment Q (Stone, IAEA, INDC(NDS)-0833, 2021).", "Spin–orbit coupling is left out, which can move the gradients at and beside Pu. In our tests it moved some heavy elements' by next to nothing, and Bi's in Bi₂Se₃ by over half.", "The remaining notes are on the crystal's structure and ground state.", "With spin–orbit coupling a gap in r²SCAN+U is usually too narrow, so it needn't be nearer the real one than the gap without.", "r²SCAN+U can choose the wrong magnetic order, or give one to a crystal that really has none."], "caution": "The crystal's structure or ground state is in some doubt; see the notes after the results.", "values": {"sites": {"K": {"Vzz_1e21_V_per_m2": -0.22, "asymmetry": 0.43, "isotope": "39K", "quadrupole_coupling_size_MHz": 0.324, "highest_NQR_line_MHz": 0.167}, "Cd": {"Vzz_1e21_V_per_m2": -0.3, "asymmetry": 0.6}, "Pu": {"Vzz_1e21_V_per_m2": null}, "Cl": {"Vzz_1e21_V_per_m2": -5.74, "asymmetry": 0.64, "isotope": "35Cl", "quadrupole_coupling_size_MHz": 11.3, "highest_NQR_line_MHz": 6.04}}}, "structure": {"cell": {"a": 7.001, "c": 13.431}, "sites": [["K", "2b", 0, 0, 0], ["Cd", "2c", "1/3", "2/3", 0.25], ["Pu", "2d", "2/3", "1/3", 0.25], ["Cl", "12i", 0.0106, 0.3704, 0.1376]], "relaxed_in": "r²SCAN+U (U = 1 eV on Pu)", "starting_structure": "a calculated one from the Alexandria database"}, "ground_state": {"method": "r²SCAN+U", "program": "dft", "energy_above_hull_meV_per_atom": 28, "magnetic_order": "ferromagnetic", "kind_of_order_is_decided_in_this_method": false}, "notes_on_the_results": {"notes": ["In 10²¹ V/m², Vzz comes out as +11.6 (asymmetry 0.28) at Pu. That isn't given as a value, since the f shell may be partly filled, and this calculation can't be relied on for which of its orbitals are filled.", "By Löwdin's projections, Cl's p orbital along the axis of Vzz holds 1.90 electrons, and the two across it 1.83 each on average. These counts move charge from anions to cations, so they compare only between sites with like neighbours, and to about 0.03 electron. In our tests an imbalance of under 0.2 electron followed the gradient poorly.", "The gradients are those of the magnetic state, whose order, uneven filling of the orbitals or slight distortion can give a site a gradient or an asymmetry that the structure's symmetry forbids. Where it makes a site's atoms differ, the largest is given. Vzz runs from −5.74 to −5.28 at Cl. An NQR line leaves out the hyperfine field of that order, which would split it.", "The remaining notes are on the crystal's structure and ground state.", "The ground state's moments on plutonium are the spins alone, without the orbital moments that spin–orbit coupling brings. The real moments on plutonium, and their order, may be quite different, or they may vanish.", "The magnetic order is undecided, since the lowest states are too close to rank with confidence.", "An order of the f orbitals strains the crystal by up to 0.3% and shifts atoms by up to 0.02 Å, which is averaged out in the structure that is given.", "The electrons with a U may settle in several states, and this is the lowest that a search found in this cell."]}, "run_times": {"this_property": ["r²SCAN+U single point with electric field gradients (18 atoms, 75 k-points, spin-polarised): 1.8 min on 16 vCPUs (Intel Xeon).", "r²SCAN+U single point (18 atoms, 75 k-points, spin-polarised): 2.3 min on 16 vCPUs (Intel Xeon).", "Together these used 65 vCPU-minutes."]}}